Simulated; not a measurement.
{"formula": "Rb2Cu3ZnF12", "space_group": "R-3m", "property": "Bader charges", "method": {"name": "r²SCAN, with Bader's analysis of the density", "program": "our DFT code", "known_error": "In our tests on over 100 crystals, our DFT code's and VASP's mean charges of an element differed by 0.01 e in the median, and by about 0.3 e at most, in perchlorates, where our DFT code's match a calculation with all the electrons."}, "notes": ["A Bader charge is not an oxidation state: in a salt it's usually smaller, and in an alloy it also counts how the atoms share the space.", "Our own script averages the atoms' charges, and gives any maximum of the density on a bond between two like atoms of a non-metal or metalloid to those atoms.", "Electrons between the atoms, as in an electride, count as an atom's unless the density has a maximum there.", "The remaining notes are on the crystal's structure and ground state.", "Without a U, r²SCAN can turn an insulating oxide or halide with moments into a metal.", "r²SCAN can give a metal moments that are too large, or that the real one lacks, and can choose the wrong order."], "caution": "The crystal's structure or ground state is in some doubt; see the notes after the results.", "values": {"mean_charges_e": {"Rb": 0.94, "Cu": 1.67, "Zn": 1.55, "F": -0.7}, "mean_basin_volumes_Å3": {"Rb": 29.5, "Cu": 7.3, "Zn": 8.3, "F": 14.2}}, "structure": {"cell": {"a": 7.217, "c": 17.346}, "sites": [["Rb", "6c", 0, 0, 0.3752], ["Cu", "9d", 0.5, 0, 0.5], ["Zn", "3a", 0, 0, 0], ["F", "18h", 0.1298, 0.8702, 0.1863], ["F", "18h", 0.1369, 0.8631, 0.9395]], "relaxed_in": "r²SCAN", "starting_structure": "a calculated one from the Alexandria database"}, "ground_state": {"method": "r²SCAN", "program": "our DFT code", "energy_above_hull_meV_per_atom": 0, "magnetic_order": "ferrimagnetic", "kind_of_order_is_decided_in_this_method": false}, "notes_on_the_results": {"notes": ["The remaining notes are on the crystal's structure and ground state.", "The magnetic order is undecided, since the lowest states are too close to rank with confidence.", "In its magnetic order, a distortion strains the crystal by up to 1.0% and shifts atoms by up to 0.02 Å, which is averaged out in the structure that is given.", "The ground state's Fermi level lies about 0.4 eV above a gap of about 0.4 eV, with 1 electron between them for every 18 atoms."]}, "run_times": {"this_property": ["Our DFT code, r²SCAN single point with Bader charges (18 atoms, 484 k-points, spin-polarised): 2.0 min on 16 vCPUs (Intel Xeon)."]}}